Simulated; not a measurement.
{"material": "amorphous Ge₂₄Te₄₈S₂₈", "family": "selector and phase-change alloys", "design": {"base": "Te", "second": "Ge", "second_percent": 24, "third": "S", "third_percent": 28, "fourth": null, "fourth_percent": 0}, "nominal_atomic_percent": {"Ge": 24.0, "S": 28.0, "Te": 48.0}, "method": "One cell of this glass, which learned potentials quenched from the melt and DFT then relaxed. One cell's values scatter about the glass's. The melts were cooled under a load, which was chosen to bring six trial glasses near their measured densities. So fast a quench leaves more disorder than a real glass has, and the composition may really crystallise or unmix. VASP then calculated the cells in r²SCAN+rVV10 at one k-point, without spin. A cell counts as relaxed if no force is over 0.15 eV/Å. A learned potential proposes how the ions follow a strain or a field, and directions in which it slides are pinned. That can leave one cell's modulus a fifth too high. The moduli are Voigt's averages, an upper bound. Neighbours are counted within 0.4 Å of the sum of their covalent radii but not across four-membered rings, and their means are over the atoms. The mean bond length averages each kind of bond's median. The formation energy is from the elements' crystals and molecules, whose runs had their own cutoff and k-meshes, with no correction. The electrons' responses are plain r²SCAN's. The spectrum is of independent electrons on a finer mesh, with the empty bands raised by HSE06's shift. Tauc's line is fitted where α is 100,000 to 400,000 per cm. The index is at 1550 nm, from that spectrum alone. The index leaves out the defects' absorption, below the Tauc gap or under 0.25 eV in r²SCAN. A nearly gapless cell's index can be a fifth from the others'.", "check_against_measurements": {"summary": "Against measurements on chalcogenide films and glasses, this method's mean error, and its root-mean-square error in a change, were: density 3% low and 4% (32 cases, and 1 with no value); Young's modulus 14% low and 20% (32 cases); index 7% high and 11% (18 cases); dielectric constant κ 4% high and 24% (8 cases, and 2 with no value); Tauc gap 22% low and 29% (27 cases). Over amorphous materials of all sorts, they were 1% high and 2% for 50 bond lengths, and 1% high and 13% for 53 coordination numbers. Between like materials the Tauc gap did no better than predicting no change. There were too few cases to judge dielectric constant κ. No formation energy or thermal conductivity was compared.", "properties": {"density": {"bar": "met", "least_change_taken_as_resolved": "10%"}, "Young's modulus": {"bar": "missed, with an error in a change of 20%, against a bar of 13% and 44% for predicting no change", "least_change_taken_as_resolved": "22%"}, "refractive index": {"bar": "missed, with an error in a change of 11%, against a bar of 3.5% and 22% for predicting no change", "least_change_taken_as_resolved": "13%"}, "mean bond length": {"bar": "missed, with an error in a change of 2.7% among films, against a bar of 2% and 22% for predicting no change", "least_change_taken_as_resolved": "4%"}, "mean coordination number": {"bar": "missed, with an error in a change of 13% (15% among films), against a bar of 10% and 69% for predicting no change", "least_change_taken_as_resolved": "17%"}}, "failed": {"Tauc gap, between like materials": "an error in a change of 29%, against a bar of 9% and 24% for predicting no change"}}, "atoms_in_the_cell": {"Ge": 24, "S": 28, "Te": 48}, "density_g_per_cm3": 4.506, "youngs_modulus_gpa": 17.19, "mean_coordination": 2.54, "mean_bond_length_angstrom": 2.511, "formation_energy_ev_per_atom": -0.069, "bulk_modulus_gpa": 12.195, "shear_modulus_gpa": 6.794, "failures": [], "structure_from_the_learned_potential": {"cubic_cell_side_angstrom": 14.655, "positions_angstrom": {"Ge": [[0.532, 6.557, 1.318], [12.528, 13.761, 2.945], [10.997, 1.447, 5.19], [1.135, 3.208, 1.909], [5.877, 12.797, 8.597], [3.072, 2.023, 13.925], [10.292, 13.658, 10.708], [2.323, 9.533, 0.821], [3.483, 12.768, 6.233], [5.71, 10.888, 2.183], [7.871, 8.035, 2.75], [0.005, 5.685, 7.748], [7.842, 9.508, 14.443], [12.025, 5.211, 9.784], [3.057, 8.823, 12.662], [12.217, 11.382, 0.295], [0.751, 14.191, 4.8], [12.977, 13.438, 12.114], [8.191, 2.921, 3.14], [0.169, 5.268, 4.399], [11.798, 2.253, 1.844], [2.462, 5.402, 13.571], [5.22, 4.013, 10.996], [4.534, 1.111, 7.966]], "S": [[14.072, 4.36, 9.425], [13.545, 5.79, 2.627], [2.978, 14.071, 4.456], [7.558, 6.26, 1.341], [11.88, 11.972, 10.815], [3.107, 14.002, 8.07], [5.564, 12.169, 6.293], [11.422, 0.403, 12.077], [0.991, 3.176, 4.128], [8.797, 1.489, 4.772], [12.242, 2.775, 3.976], [8.989, 9.633, 1.713], [6.131, 10.921, 14.602], [6.547, 0.402, 8.433], [14.611, 14.62, 2.76], [5.826, 8.876, 3.216], [12.626, 11.575, 2.52], [13.342, 5.104, 6.031], [11.122, 0.102, 1.57], [3.739, 8.008, 0.019], [1.511, 3.242, 12.966], [11.668, 13.938, 5.023], [1.479, 10.2, 13.497], [13.803, 12.781, 14.049], [0.298, 6.421, 13.817], [0.908, 8.555, 2.252], [2.275, 5.158, 1.635], [2.831, 1.828, 1.529]], "Te": [[5.346, 3.361, 13.573], [13.813, 2.725, 0.249], [9.857, 6.064, 12.76], [2.239, 6.916, 11.043], [12.287, 7.729, 10.329], [6.21, 4.129, 6.632], [4.89, 10.283, 11.494], [9.911, 12.271, 14.156], [4.521, 2.137, 5.609], [11.25, 7.02, 0.253], [7.839, 12.918, 11.524], [2.847, 14.089, 13.843], [8.487, 11.754, 8.384], [3.222, 10.499, 9.317], [5.022, 6.579, 10.47], [7.077, 14.236, 0.906], [6.479, 0.616, 12.308], [11.338, 9.781, 6.717], [9.115, 11.169, 5.723], [2.453, 5.138, 7.217], [14.241, 11.97, 5.66], [10.242, 4.656, 7.897], [6.648, 4.945, 4.054], [7.673, 3.869, 10.047], [14.133, 8.207, 8.297], [14.146, 13.548, 8.244], [11.625, 2.207, 7.648], [9.897, 14.267, 8.229], [9.51, 10.025, 12.585], [11.574, 3.935, 11.957], [7.892, 6.979, 9.123], [12.963, 9.028, 14.061], [1.97, 10.601, 6.164], [0.144, 1.172, 6.73], [9.389, 6.855, 4.532], [3.185, 11.52, 2.2], [8.738, 2.211, 11.985], [4.115, 8.458, 7.645], [6.085, 1.824, 2.099], [7.006, 12.828, 3.315], [11.647, 8.433, 4.372], [2.503, 13.578, 11.214], [2.07, 6.896, 5.058], [6.922, 7.135, 13.819], [9.757, 3.678, 1.198], [6.796, 8.751, 7.264], [3.327, 2.725, 9.696], [0.098, 0.304, 10.891]]}}, "structure_relaxed_by_dft": {"cubic_cell_side_angstrom": 14.783, "positions_angstrom": {"Ge": [[0.612, 6.646, 1.419], [12.592, 13.964, 2.938], [11.088, 1.506, 5.192], [1.234, 3.302, 1.931], [5.786, 12.918, 8.709], [3.089, 2.127, 14.014], [10.273, 13.8, 10.714], [2.425, 9.624, 0.916], [3.459, 12.904, 6.296], [5.894, 10.932, 2.139], [7.902, 7.999, 2.743], [0.19, 5.592, 7.87], [7.952, 9.469, 14.516], [12.28, 5.232, 9.907], [3.107, 8.941, 12.86], [12.255, 11.553, 0.259], [0.695, 14.323, 4.841], [12.973, 13.569, 12.131], [8.285, 2.992, 3.067], [0.279, 5.254, 4.5], [11.98, 2.383, 1.904], [2.475, 5.538, 13.684], [5.24, 4.101, 11.021], [4.475, 1.093, 8.038]], "S": [[14.297, 4.303, 9.562], [13.763, 5.874, 2.764], [2.928, 14.211, 4.521], [7.535, 6.221, 1.354], [11.864, 12.115, 10.831], [3.045, 14.105, 8.155], [5.572, 12.403, 6.347], [11.426, 0.426, 12.055], [1.097, 3.169, 4.146], [8.919, 1.491, 4.632], [12.434, 2.825, 4.058], [9.074, 9.547, 1.673], [6.233, 10.885, 14.673], [6.451, 0.435, 8.685], [14.704, 14.777, 2.794], [5.892, 8.93, 3.189], [12.633, 11.77, 2.494], [13.638, 4.948, 6.173], [11.265, 0.257, 1.532], [3.831, 8.107, 0.071], [1.526, 3.362, 13.072], [11.72, 14.107, 5.013], [1.557, 10.329, 13.731], [13.832, 12.922, 14.07], [0.332, 6.537, 14.031], [1.004, 8.649, 2.349], [2.365, 5.259, 1.704], [2.928, 1.931, 1.5]], "Te": [[5.411, 3.369, 13.61], [13.994, 2.882, 0.305], [10.061, 6.199, 12.953], [2.159, 7.084, 11.242], [12.745, 7.712, 10.493], [6.39, 3.911, 6.629], [4.863, 10.412, 11.597], [9.935, 12.37, 14.204], [4.611, 1.978, 5.626], [11.484, 7.122, 0.341], [7.862, 13.042, 11.579], [2.806, 14.327, 13.953], [8.419, 11.786, 8.539], [3.106, 10.663, 9.505], [4.971, 6.669, 10.524], [7.228, 14.312, 0.792], [6.551, 0.658, 12.47], [11.37, 9.771, 6.831], [9.207, 11.274, 5.889], [2.655, 5.067, 7.303], [14.302, 12.107, 5.685], [10.439, 4.739, 8.037], [6.604, 4.871, 4.074], [7.723, 4.005, 10.097], [14.287, 8.131, 8.227], [14.215, 13.637, 8.258], [11.474, 2.113, 7.777], [9.783, 14.362, 8.237], [9.642, 10.073, 12.691], [11.688, 4.046, 12.108], [7.79, 7.059, 9.096], [13.13, 9.177, 14.304], [1.952, 10.723, 6.222], [0.031, 1.158, 6.764], [9.371, 6.868, 4.594], [3.388, 11.603, 2.266], [8.771, 2.245, 12.046], [4.003, 8.691, 7.722], [6.25, 1.742, 2.055], [7.34, 12.797, 3.175], [11.658, 8.424, 4.474], [2.469, 13.682, 11.343], [2.121, 6.919, 5.223], [6.974, 7.094, 13.944], [9.968, 3.868, 1.259], [6.716, 8.885, 7.265], [3.298, 2.785, 9.715], [0.053, 0.245, 10.937]]}}, "run_times": ["melt and quench on a learned NEP in LAMMPS, and an anneal on PET-MAD-S 1.6, 6 runs (100 atoms): 733 to 1,394 s each on 4 vCPUs (AMD EPYC, Intel Xeon).", "r²SCAN+rVV10 relaxation in VASP, 6 runs (100 atoms): 451 to 2,323 s each on 16 vCPUs (AMD EPYC, Intel Xeon).", "r²SCAN response to a field in VASP, 4 runs (100 atoms): 2,116 to 2,829 s each on 16 vCPUs (AMD EPYC, Intel Xeon).", "r²SCAN+rVV10 force constants in VASP, 4 runs (100 atoms): 758 to 984 s each on 16 vCPUs (AMD EPYC, Intel Xeon).", "r²SCAN+rVV10 elastic constants in VASP, 6 runs (100 atoms): 873 to 1,524 s each on 16 vCPUs (AMD EPYC, Intel Xeon).", "HSE06 levels in VASP, 4 runs (100 atoms): 172 to 271 s each on 16 vCPUs (AMD EPYC, Intel Xeon).", "r²SCAN optical spectrum in VASP, 4 runs (100 atoms): 529 to 985 s each on 16 vCPUs (AMD EPYC, Intel Xeon)."]}